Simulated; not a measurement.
{"title": "Ligand's decomposition on a metal, on bare Rh(111): first NH₂ is adsorbed alone; and in this step it breaks at its N–H bond", "sort": "ligand's decomposition on a metal", "process": "Steps of this sort occur in chemical vapour and atomic layer deposition. These molecules and this surface are one of many combinations that were calculated for comparison, and need not be a working process.", "equation": "NH₂* → NH* + H*", "notation": "A star marks what is bound to the surface.", "surface": "bare Rh(111), carrying the product of NH₃ → NH₂* + H", "molecules": ["NH₃, ammonia"], "series": [{"series": "on several surfaces: first NH₂ is adsorbed alone; and in this step it breaks at its N–H bond", "what_changes": "the surface", "here": "bare Rh(111)"}], "method": {"slab": "The slab was cut from the bulk crystal, with 4 atomic layers. The lowest 2 are held at the bulk's places. The cell has r²SCAN+rVV10's own lattice constants. For this record DFT relaxed all but the 32 held atoms of the slab's 67 (Rh₆₄NH₂), in a periodic cell of 10.71 by 10.71 Å at 120° (0.99 nm²) that is 22.5 Å high.", "dft": "Plane-wave PAW DFT in our DFT code, with a cutoff of 510 eV (around which the plane waves fade out), a 3×3 mesh of k-points centred on Γ, Gaussian smearing of 0.2 eV and a dipole correction. Structures were converged on r²SCAN+rVV10's own forces, to 0.03 eV/Å unless a doubt says otherwise, by our optimiser, in which a learned potential only chooses the next point. Each energy is then a single point with a search for lower electronic states, magnetic ones included. That search keeps the metal's magnetic order.", "search": "Paths were searched with the potential PET-MAD (PET-MAD-S 1.6, learned from r²SCAN without spin), with D3(BJ) added. From 6 choices of reacting atoms it relaxed 200 poses with the bonds half made, tried to climb from 14 of them to saddles, and drove the bonds from 20 other starts, and found 23 paths, repeats included. The choices were of these sorts: with the ligand's H brought to a Rh atom bonded to one N and nine Rh; with the ligand's H brought to a Rh atom bonded to nine Rh. A second learned potential made 130 further searches for saddles. The path that is given began as the second potential's proposal. 8 of the lowest paths were then tried in DFT. The record gives one that runs downhill from the gas if there is one, and otherwise the lowest, preferring those without side reactions. Each saddle has a negative curvature in DFT, and was followed down on both sides. A lower path, or another reaction altogether, may exist.", "zero_point_terms": "They are harmonic, from the vibrations of 5 atoms at and around the reacting bonds, with all the others held. Each is for r²SCAN+rVV10's own states, and needn't suit a method whose value is between others."}, "known_errors": ["This sort of step hasn't been checked against measurements. Where 17 of our saddles' energies from the gas were set against experiments, mostly for small molecules on silicon and metals, r²SCAN+rVV10 was off by 0.38 eV on average (70% of their mean size), and too low in 16. On the same structures the error was 0.30 eV (55%) in rev-vdW-DF2, 0.28 eV (51%) in RPBE.", "In 97 random steps of this kind, searched with one potential, a second search with twice the tries found a path more than 0.1 eV lower, or one with no barrier, in 16, where barriers averaged 0.9 eV. Three slower ones hadn't ended, and neither search can find a mechanism that wasn't among its routes.", "On our structures, mostly of non-metals, VASP's single points repeated 133 of r²SCAN+rVV10's barriers to 0.008 eV on average (1% of their mean size), and 159 reaction energies to 0.012 eV (1%). A finer k-mesh moved such values by under 0.01 eV on average (under 1%), and by 0.17 eV at most.", "Energies are electronic ones, extrapolated to no smearing, with no zero-point, thermal or entropy terms and no spin–orbit coupling. They hold for this slab and coverage, and the slab's size wasn't varied for this case."], "doubts": ["Some of these results are doubtful; see the notes after them."], "reacting_bonds": {"site_and_mechanism": "with the ligand's H brought to a Rh atom bonded to one N and nine Rh", "bonds_to_break": ["N65–H66"], "pairs_that_the_search_drew_together": ["H66–Rh55"], "bonds_free_to_break_or_stay": ["N65–Rh55", "N65–Rh56"]}, "outcome": "One saddle was found on the path.", "values": [{"quantity": "barrier", "definition": "The energy of the saddle less that of the surface before the step.", "eV": {"r²SCAN+rVV10": 0.96, "rev-vdW-DF2": 0.94, "RPBE": 1.05}, "agreement": "The slab's 2 methods with dispersion span 0.02 eV, or 2% of r²SCAN+rVV10's value.", "zero_point_term_to_add_eV": {"r²SCAN+rVV10": -0.18}}, {"quantity": "reverse barrier", "definition": "The energy of the saddle less that of the path's end.", "eV": {"r²SCAN+rVV10": 1.17, "rev-vdW-DF2": 1.13, "RPBE": 1.13}, "agreement": "The slab's 2 methods with dispersion span 0.04 eV, or 3% of r²SCAN+rVV10's value.", "zero_point_term_to_add_eV": {"r²SCAN+rVV10": -0.01}}, {"quantity": "reaction energy", "definition": "The energy of the path's end less that of the surface before the step. It's negative where the step releases energy. The product is the minimum in which this path ends, and may not be the lowest.", "eV": {"r²SCAN+rVV10": -0.22, "rev-vdW-DF2": -0.19, "RPBE": -0.09}, "zero_point_term_to_add_eV": {"r²SCAN+rVV10": -0.17}}], "rate_constants": {"about": "log₁₀ of rates in s⁻¹ over one saddle at one site, by harmonic transition-state theory. Each takes its method's energies, and r²SCAN+rVV10's quantum vibrations of the atoms that the zero-point terms cover, with those under 50 cm⁻¹ raised to that. The spread is that of the methods with dispersion. It isn't the whole error, since tunnelling, other paths, anharmonic motion and the other atoms' entropy are left out. None is given where a barrier is too low for the theory, or from a molecule that the method binds by under 3kT. They haven't been checked against measurements, and aren't rates of growth or etching.", "tables": [{"of": "From the surface before the step over the saddle.", "rates": [{"celsius": 100, "log10_per_second": {"r²SCAN+rVV10": 2.2, "rev-vdW-DF2": 2.5, "RPBE": 1.0}, "spread_in_decades": 0.3}, {"celsius": 200, "log10_per_second": {"r²SCAN+rVV10": 4.5, "rev-vdW-DF2": 4.7, "RPBE": 3.6}, "spread_in_decades": 0.2}, {"celsius": 300, "log10_per_second": {"r²SCAN+rVV10": 6.0, "rev-vdW-DF2": 6.2, "RPBE": 5.3}, "spread_in_decades": 0.2}, {"celsius": 400, "log10_per_second": {"r²SCAN+rVV10": 7.1, "rev-vdW-DF2": 7.3, "RPBE": 6.4}, "spread_in_decades": 0.2}]}, {"of": "Backwards from the path's end over the saddle.", "rates": [{"celsius": 100, "log10_per_second": {"r²SCAN+rVV10": -2.8, "rev-vdW-DF2": -2.1, "RPBE": -2.2}, "spread_in_decades": 0.7}, {"celsius": 200, "log10_per_second": {"r²SCAN+rVV10": 0.7, "rev-vdW-DF2": 1.2, "RPBE": 1.1}, "spread_in_decades": 0.5}, {"celsius": 300, "log10_per_second": {"r²SCAN+rVV10": 2.9, "rev-vdW-DF2": 3.3, "RPBE": 3.3}, "spread_in_decades": 0.4}, {"celsius": 400, "log10_per_second": {"r²SCAN+rVV10": 4.5, "rev-vdW-DF2": 4.8, "RPBE": 4.8}, "spread_in_decades": 0.3}]}]}, "notes": ["A separate search over sites and conformers found no product of this equation alone that lies more than 0.05 eV below this path's.", "In rev-vdW-DF2 the atoms' moments differ much from r²SCAN+rVV10's in the surface before the step, the saddle and the path's end.", "In RPBE the atoms' moments differ much from r²SCAN+rVV10's in the surface before the step, the saddle and the path's end."], "states": {"about": "All of these are r²SCAN+rVV10's, unless a key names another method. An atom's number is its place in the cell, and a bonded neighbour is any atom within about 1.3 times the sum of the covalent radii, which at a saddle can be a mere contact. Energies count from the surface before the step, with any arriving gas far away. An imaginary wavenumber is from DFT's curvature along a direction that the optimiser's model gave, so its size is a lower limit. Stiff vibrations are the harmonic ones above 1300 cm⁻¹, of the atoms around the reacting bonds alone. Atoms' moments are Hirshfeld's. A d band's centre is taken from 10 eV below the Fermi level to 5 eV above. The dipole is the whole cell's, and is positive where its positive end is on top.", "in_order": [{"state": "the surface before the step", "is": "a minimum", "energy_eV": 0.0, "lengths_Å": {"N65–H66": 1.02, "H66–Rh55": 2.66, "N65–Rh55": 2.06, "N65–Rh56": 2.06}, "stiff_vibrations_per_cm": [1534, 3428, 3519], "bonded_neighbours_Å": {"Rh55": "N65 2.06, 9 Rh at 2.65 to 2.74", "Rh56": "N65 2.06, 9 Rh at 2.65 to 2.74", "N65": "H67 1.02, H66 1.02, Rh55 2.06, Rh56 2.06", "H66": "N65 1.02"}, "bader_charges_e": {"Rh55": 0.14, "Rh56": 0.14, "N65": -1.04, "H66": 0.39}, "moments_muB": {"cell": 1.02, "Rh55": -0.16, "Rh56": -0.16, "N65": 0.0, "H66": 0.0}, "work_function_eV": 4.74, "d_band_centres_from_the_fermi_level_eV": {"Rh55": -2.09, "Rh56": -2.09}, "cell's_moment_by_method_muB": {"r²SCAN+rVV10": 1.0, "rev-vdW-DF2": 0.0, "RPBE": 0.0}, "dipole_e_Å": 0.27}, {"state": "the path's start", "is": "a minimum", "energy_eV": 0.0, "lengths_Å": {"N65–H66": 1.02, "H66–Rh55": 2.74, "N65–Rh55": 2.89, "N65–Rh56": 2.06}, "other_bonds_since_the_reactants": "Rh60–N65 formed"}, {"state": "the saddle", "is": "a saddle", "energy_eV": 0.96, "lengths_Å": {"N65–H66": 1.41, "H66–Rh55": 1.63, "N65–Rh55": 2.08, "N65–Rh56": 2.01}, "imaginary_wavenumber_per_cm": 1131, "stiff_vibrations_per_cm": [1913, 3462], "bonded_neighbours_Å": {"Rh55": "H66 1.63, N65 2.08, 9 Rh at 2.65 to 2.77", "Rh56": "N65 2.01, 9 Rh at 2.64 to 2.76", "N65": "H67 1.02, Rh56 2.01, Rh60 2.01, Rh55 2.08", "H66": "Rh55 1.63"}, "bader_charges_e": {"Rh55": 0.08, "Rh56": 0.14, "N65": -0.95, "H66": 0.13}, "moments_muB": {"cell": 1.3, "Rh55": -0.1, "Rh56": -0.17, "N65": 0.01, "H66": 0.0}, "work_function_eV": 4.78, "dipole_e_Å": 0.25, "other_bonds_since_the_reactants": "Rh60–N65 formed"}, {"state": "the path's end", "is": "a minimum", "energy_eV": -0.22, "lengths_Å": {"N65–H66": 3.17, "H66–Rh55": 1.82, "N65–Rh55": 1.97, "N65–Rh56": 1.97}, "stiff_vibrations_per_cm": [3465], "bonded_neighbours_Å": {"Rh55": "H66 1.82, N65 1.97, 9 Rh at 2.69 to 2.76", "Rh56": "N65 1.97, 9 Rh at 2.65 to 2.74", "N65": "H67 1.02, Rh56 1.97, Rh60 1.97, Rh55 1.97", "H66": "Rh55 1.82, Rh50 1.86, Rh54 1.86"}, "bader_charges_e": {"Rh55": 0.21, "Rh56": 0.16, "N65": -0.94, "H66": -0.16}, "moments_muB": {"cell": 1.0, "Rh55": -0.13, "Rh56": -0.17, "N65": 0.01, "H66": 0.0}, "work_function_eV": 4.92, "dipole_e_Å": 0.18, "other_bonds_since_the_reactants": "Rh50–H66, Rh54–H66 and Rh60–N65 formed"}]}, "structures": {"about": "Positions in Å of the reacting groups and the atoms that hold them, with the vacuum along +z. The slab is periodic in its plane, so two bonded atoms may be printed a cell apart. The minima and saddles are r²SCAN+rVV10's.", "the path's start": "Rh50 4.02 -0.78 12.50; Rh54 6.70 -0.78 12.50; Rh55 5.36 1.49 12.46; Rh56 4.03 3.88 12.60; Rh60 6.68 3.88 12.60; N65 5.36 3.82 14.17; H66 5.36 2.99 14.75; H67 5.36 4.64 14.78", "the saddle": "Rh50 4.01 -0.80 12.50; Rh54 6.70 -0.80 12.50; Rh55 5.36 1.48 12.60; Rh56 3.99 3.87 12.57; Rh60 6.72 3.87 12.57; N65 5.36 3.14 13.85; H66 5.36 1.77 14.21; H67 5.36 3.39 14.84", "the path's end": "Rh50 4.00 -0.78 12.53; Rh54 6.71 -0.78 12.53; Rh55 5.36 1.54 12.63; Rh56 4.00 3.88 12.59; Rh60 6.72 3.88 12.59; N65 5.36 3.13 13.80; H66 5.36 -0.03 13.55; H67 5.36 3.15 14.82"}, "notes_on_the_results": {"doubts": ["In r²SCAN+rVV10 this slab is slightly lower with weak magnetic moments, which are probably an artefact of the functional."]}, "run_times": ["search for the lowest product with the learned potential PET-MAD and D3(BJ), 2 runs (67 to 68 atoms): 153 to 451 s each on 16 vCPUs (AMD EPYC, Intel Xeon).", "first guesses at the step's saddles with the learned potential PET-MAD and D3(BJ), 2 runs (67 to 68 atoms): 133 to 308 s each on 16 vCPUs (AMD EPYC, Intel Xeon).", "relaxations with a learned potential, and not DFT, 2 runs (67 atoms): 14 s each on one shared H100.", "checks of the proposed structures with the learned potential PET-MAD and D3(BJ), 3 runs (67 to 68 atoms): 17 to 31 s each on 8 vCPUs (AMD EPYC, Intel Xeon).", "r²SCAN+rVV10 relaxation in our DFT code, with the learned potential PET-MAD choosing the steps, 9 runs (64 to 67 atoms): 109 to 1,472 s each on 16 vCPUs (AMD EPYC, Intel Xeon).", "r²SCAN+rVV10 single point in our DFT code, with a search for lower electronic states, 12 runs (64 to 67 atoms): 303 to 1,765 s each on 16 vCPUs (AMD EPYC, AMD EPYC 9755, Intel Xeon).", "r²SCAN+rVV10 relaxation of a molecule in our DFT code, with the learned potential PET-MAD choosing the steps (4 atoms): 14 s on 8 vCPUs (AMD EPYC).", "r²SCAN+rVV10 single point of a molecule in our DFT code, with a search for lower electronic states (4 atoms): 14 s on 8 vCPUs (AMD EPYC).", "search for the step's paths with the learned potential PET-MAD and D3(BJ) (67 atoms): 1,539 s on 16 vCPUs (AMD EPYC).", "searches for saddles and their ends with a learned potential, and not DFT, 3 runs (67 atoms): 5 to 23 s each on one shared H100.", "turning groups about their bonds, with no energies: 2 s on 4 vCPUs (Intel Xeon).", "r²SCAN+rVV10 search for saddles and their ends in our DFT code, with the learned potential PET-MAD choosing the steps (67 atoms): 8,659 s on 16 vCPUs (AMD EPYC).", "rev-vdW-DF2 single point in our DFT code, with a search for lower electronic states (67 atoms): 354 s on 16 vCPUs (AMD EPYC).", "RPBE single point in our DFT code, with a search for lower electronic states (67 atoms): 389 s on 16 vCPUs (Intel Xeon).", "rev-vdW-DF2 single points on 2 structures in our DFT code, with a search for lower electronic states (67 atoms): 759 s on 16 vCPUs (Intel Xeon).", "RPBE single points on 2 structures in our DFT code, with a search for lower electronic states (67 atoms): 562 s on 16 vCPUs (AMD EPYC 9755).", "r²SCAN+rVV10 force constants by finite differences in our DFT code, 3 runs (67 atoms): 1,899 to 3,746 s each on 16 vCPUs (AMD EPYC, Intel Xeon)."]}